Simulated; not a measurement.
{"material": "amorphous Al₁O₁.₀₉N₀.₂₇ on SiGe", "family": "amorphous insulators on silicon, germanium and other cubic channels", "design": {"channel": "SiGe", "host": "Al", "guest": null, "share": 0.2, "nitrogen": 0.2}, "what": "one periodic stack of amorphous Al₁O₁.₀₉N₀.₂₇ and SiGe(001), with two interfaces", "formula": "Al64Ge44N20O82Si44", "method": "A stack is periodic, with two abrupt interfaces on SiGe(001), and has no native oxide, interlayer, hydrogen or fixed charge. The insulator has just enough extra anions to take the electrons of the faces' cut bonds. The channel is an unstrained, ordered cell of eight atoms, and not a random alloy. The insulator was melted and quenched between the faces by the learned potential PET-MAD, with every mass set to 25 u, under restraints that keep the channel whole, its back bonds free of anions, the anions apart and the film unpolarised. Then r²SCAN relaxed it for up to about eight steps at one k-point, with the channel's inner planes held, and lined up the two sides by the potentials at their atoms. The insulator's edges are medians over 6 cells of the glass alone, which PET-MAD quenched and r²SCAN relaxed. They are from PBE0 with 1/ε∞ of exact exchange, in one snapshot of PET-MAD's zero-point and 300 K vibrations. The channel's edges are HSE06's at r²SCAN's lattice, with the valence edge raised as spin–orbit coupling raises r²SCAN's. The code is our DFT code, but for the channel's lattice and spin–orbit shift and the glass's ε∞, which are VASP's.", "check_against_measurements": {"summary": "This method failed its check, against internal photoemission from one group on 12 channels and photoemission from seven groups on silicon. Between channels, a change in the insulator's conduction edge over the channel's valence edge was 0.68 eV off (root mean square), where 0.5 was allowed and predicting no change gives 0.70. A change of insulator was 0.69 eV off for electrons, against 0.64, and 0.87 for holes, against 0.92. Without silica, both were about twice as far off as predicting no change. Against internal photoemission, the conduction edges of insulators other than silica lay 0.5 eV too low on silicon, on average, and 0.5 eV too high on germanium. Barriers for holes were 0.7 eV too high on average, and Al₂O₃'s and HfO₂'s on silicon 0.9 to 2.3 eV too high. Nine of the alloy channels weren't compared, SiGe among them. The channel's gap, which the barrier for electrons subtracts, is unchecked, as are the density, the permittivity and the bonds.", "properties": {}}, "caveats": ["The potential feels no long-range field, and it sets where the ions near the interface end up, and so the interface's dipole. Melting eight pairs again in r²SCAN moved their mean barriers by up to 0.7 eV, and the standard errors leave that out.", "A stack has a gap if r²SCAN gives it over 0.3 eV at its one k-point. The others are averaged in, and the mean is unsound if they are the majority.", "By our own rule, a cell is partly crystallised if its cations' strongest Bragg peak is over half a perfect crystal's. Glassy ones have 0.15 to 0.4 of it, and some lie between.", "The hybrid's gaps of these glasses can miss those of real films by about 2 eV either way. Silica's is 9.9 eV against a measured 8.9 (Afanas'ev and Stesmans, 2000)."], "this_stack": {"electron_barrier_ev": 2.617, "hole_barrier_ev": 2.427, "r2scan_gap_at_one_k_point_ev": 0.664}, "mean_of_all_stacks": {"electron_barrier_ev": 2.068, "hole_barrier_ev": 2.974, "percent_with_a_gap": 70.0}, "partly_crystallised": false, "strongest_bragg_peak_of_the_cations": 0.166, "mean_atom_of_the_channel_faces": {"bonds_to_insulator_anions": 1.938, "bonds_to_insulator_cations": 0.25, "bonds_along_the_face": 0.0, "share_with_under_four_bonds": 0.062}, "largest_force_left_ev_angstrom": 0.037, "quench_ps": 13.8, "structure_from_learned_potential": {"lattice_angstrom": [[11.106, 0.0, 0.0], [0.0, 11.106, 0.0], [0.0, 0.0, 32.5]], "sites_fractional": [["Si", 0.0134, 0.988, 0.4373], ["Ge", 0.2877, 0.3028, 0.4308], ["Si", 0.9894, 0.4977, 0.4248], ["Ge", 0.2865, 0.758, 0.4223], ["Si", 0.4691, 0.9867, 0.4294], ["Ge", 0.774, 0.2747, 0.4263], ["Si", 0.5122, 0.4957, 0.4211], ["Ge", 0.6972, 0.7098, 0.4186], ["Si", 0.1253, 0.3794, 0.386], ["Ge", 0.3704, 0.1326, 0.3876], ["Si", 0.1236, 0.8724, 0.3881], ["Ge", 0.3899, 0.6156, 0.3786], ["Si", 0.6294, 0.3712, 0.3806], ["Ge", 0.8937, 0.1176, 0.3904], ["Si", 0.6079, 0.8811, 0.3857], ["Ge", 0.8767, 0.6303, 0.3831], ["Si", 0.0063, 0.2481, 0.3439], ["Ge", 0.2448, 0.0029, 0.344], ["Si", 0.0057, 0.7536, 0.3426], ["Ge", 0.2432, 0.5009, 0.3407], ["Si", 0.5019, 0.2441, 0.3421], ["Ge", 0.7487, 0.0038, 0.3456], ["Si", 0.5055, 0.7526, 0.3397], ["Ge", 0.7502, 0.502, 0.3401], ["Si", 0.1223, 0.125, 0.299], ["Ge", 0.3778, 0.375, 0.299], ["Si", 0.1223, 0.625, 0.299], ["Ge", 0.3778, 0.875, 0.299], ["Si", 0.6223, 0.125, 0.299], ["Ge", 0.8778, 0.375, 0.299], ["Si", 0.6223, 0.625, 0.299], ["Ge", 0.8778, 0.875, 0.299], ["Si", 0.0027, 0.0, 0.2563], ["Ge", 0.2472, 0.25, 0.2563], ["Si", 0.0027, 0.5, 0.2563], ["Ge", 0.2472, 0.75, 0.2563], ["Si", 0.5027, 0.0, 0.2563], ["Ge", 0.7472, 0.25, 0.2563], ["Si", 0.5027, 0.5, 0.2563], ["Ge", 0.7472, 0.75, 0.2563], ["Si", 0.1223, 0.375, 0.2136], ["Ge", 0.3778, 0.125, 0.2136], ["Si", 0.1223, 0.875, 0.2136], ["Ge", 0.3778, 0.625, 0.2136], ["Si", 0.6223, 0.375, 0.2136], ["Ge", 0.8778, 0.125, 0.2136], ["Si", 0.6223, 0.875, 0.2136], ["Ge", 0.8778, 0.625, 0.2136], ["Si", 0.0027, 0.25, 0.1709], ["Ge", 0.2472, 0.0, 0.1709], ["Si", 0.0027, 0.75, 0.1709], ["Ge", 0.2472, 0.5, 0.1709], ["Si", 0.5027, 0.25, 0.1709], ["Ge", 0.7472, 0.0, 0.1709], ["Si", 0.5027, 0.75, 0.1709], ["Ge", 0.7472, 0.5, 0.1709], ["Si", 0.1223, 0.125, 0.1281], ["Ge", 0.3778, 0.375, 0.1281], ["Si", 0.1223, 0.625, 0.1281], ["Ge", 0.3778, 0.875, 0.1281], ["Si", 0.6223, 0.125, 0.1281], ["Ge", 0.8778, 0.375, 0.1281], ["Si", 0.6223, 0.625, 0.1281], ["Ge", 0.8778, 0.875, 0.1281], ["Si", 0.0058, 0.004, 0.0826], ["Ge", 0.2531, 0.2433, 0.0842], ["Si", 0.0032, 0.5057, 0.0872], ["Ge", 0.2483, 0.7489, 0.0855], ["Si", 0.5057, 0.0083, 0.0851], ["Ge", 0.7458, 0.2478, 0.0829], ["Si", 0.5076, 0.4981, 0.0841], ["Ge", 0.7489, 0.7511, 0.0859], ["Si", 0.1207, 0.3767, 0.0475], ["Ge", 0.3942, 0.1328, 0.0378], ["Si", 0.1394, 0.8812, 0.0412], ["Ge", 0.3918, 0.6368, 0.044], ["Si", 0.6249, 0.3766, 0.0379], ["Ge", 0.8815, 0.1334, 0.0384], ["Si", 0.6355, 0.8899, 0.0452], ["Ge", 0.8968, 0.6441, 0.0443], ["Si", 0.9923, 0.281, 0.0007], ["Ge", 0.2934, 0.9773, 0.9967], ["Si", 0.0069, 0.7791, 0.9979], ["Ge", 0.263, 0.4929, 0.0083], ["Si", 0.4895, 0.2755, 0.9894], ["Ge", 0.7844, 0.976, 0.9961], ["Si", 0.5081, 0.7783, 0.0049], ["Ge", 0.7819, 0.5011, 0.0051], ["O", 0.1108, 0.0702, 0.4614], ["Al", 0.5853, 0.035, 0.6242], ["O", 0.3199, 0.7501, 0.6449], ["O", 0.5696, 0.9834, 0.7673], ["O", 0.0986, 0.6367, 0.8788], ["Al", 0.1608, 0.5804, 0.7452], ["N", 0.6794, 0.3963, 0.795], ["O", 0.7747, 0.4618, 0.7245], ["O", 0.4034, 0.3846, 0.7802], ["O", 0.0866, 0.2206, 0.9704], ["Al", 0.9459, 0.8361, 0.9247], ["N", 0.8482, 0.2325, 0.5749], ["O", 0.8752, 0.4127, 0.4438], ["Al", 0.6094, 0.1601, 0.498], ["Al", 0.6041, 0.7417, 0.8227], ["O", 0.104, 0.1693, 0.7271], ["O", 0.7741, 0.8343, 0.5316], ["O", 0.3005, 0.9799, 0.5292], ["O", 0.9035, 0.2814, 0.765], ["Al", 0.5328, 0.3148, 0.8051], ["O", 0.4538, 0.5168, 0.9115], ["Al", 0.4178, 0.0657, 0.5496], ["O", 0.0584, 0.8863, 0.8878], ["O", 0.7082, 0.0052, 0.946], ["Al", 0.4374, 0.6889, 0.7468], ["Al", 0.1307, 0.9794, 0.5537], ["O", 0.3787, 0.3824, 0.9823], ["N", 0.5955, 0.6093, 0.4409], ["O", 0.3159, 0.7481, 0.8938], ["Al", 0.4793, 0.2703, 0.5846], ["Al", 0.9046, 0.1702, 0.888], ["Al", 0.4304, 0.4553, 0.7307], ["O", 0.9591, 0.9925, 0.5529], ["Al", 0.7197, 0.934, 0.891], ["Al", 0.81, 0.4207, 0.4952], ["N", 0.2959, 0.9907, 0.7858], ["Al", 0.8375, 0.4064, 0.9251], ["O", 0.5128, 0.3361, 0.8604], ["O", 0.1591, 0.8979, 0.5996], ["O", 0.72, 0.5365, 0.5126], ["N", 0.2486, 0.2862, 0.4853], ["Al", 0.953, 0.6928, 0.6909], ["O", 0.1136, 0.8575, 0.5168], ["Al", 0.9407, 0.8553, 0.5182], ["Al", 0.2731, 0.8419, 0.5052], ["Al", 0.5877, 0.5234, 0.5477], ["Al", 0.2252, 0.2267, 0.5931], ["N", 0.9877, 0.0668, 0.6434], ["Al", 0.035, 0.57, 0.5168], ["N", 0.0519, 0.7197, 0.9504], ["O", 0.2182, 0.5217, 0.9528], ["O", 0.3236, 0.7424, 0.5481], ["Al", 0.033, 0.3155, 0.7346], ["O", 0.7211, 0.0664, 0.5228], ["Al", 0.5757, 0.475, 0.8742], ["N", 0.1642, 0.4242, 0.8394], ["O", 0.6463, 0.8913, 0.8424], ["O", 0.6371, 0.6568, 0.5691], ["O", 0.5016, 0.1576, 0.8138], ["O", 0.3367, 0.3629, 0.5952], ["O", 0.8632, 0.0135, 0.8768], ["O", 0.9017, 0.3948, 0.9847], ["O", 0.435, 0.4998, 0.5251], ["Al", 0.425, 0.9146, 0.7669], ["O", 0.4841, 0.9629, 0.6549], ["O", 0.2757, 0.6996, 0.4754], ["O", 0.4745, 0.7714, 0.7917], ["Al", 0.1957, 0.4826, 0.594], ["O", 0.369, 0.8882, 0.4506], ["Al", 0.7528, 0.3179, 0.7483], ["Al", 0.3177, 0.3484, 0.6553], ["Al", 0.8919, 0.0777, 0.5972], ["O", 0.9246, 0.913, 0.4668], ["N", 0.4499, 0.3654, 0.6855], ["Al", 0.4487, 0.673, 0.8918], ["Al", 0.6976, 0.9467, 0.5595], ["N", 0.0202, 0.0533, 0.8042], ["O", 0.2407, 0.0326, 0.9497], ["N", 0.7552, 0.9861, 0.6124], ["O", 0.2071, 0.2304, 0.6479], ["Al", 0.0619, 0.1952, 0.6718], ["O", 0.9984, 0.4374, 0.9107], ["Al", 0.074, 0.5573, 0.8316], ["Al", 0.166, 0.7718, 0.896], ["O", 0.1604, 0.6387, 0.6064], ["O", 0.9357, 0.4479, 0.5294], ["O", 0.3618, 0.1438, 0.5916], ["Al", 0.133, 0.1816, 0.4988], ["Al", 0.0913, 0.9355, 0.6503], ["Al", 0.8383, 0.1703, 0.5199], ["O", 0.7692, 0.5478, 0.9501], ["Al", 0.3357, 0.4272, 0.9308], ["Al", 0.6824, 0.0649, 0.7383], ["O", 0.4062, 0.8235, 0.7212], ["O", 0.6042, 0.3862, 0.5736], ["O", 0.0652, 0.1867, 0.8909], ["Al", 0.3604, 0.8884, 0.6736], ["O", 0.1088, 0.3508, 0.5844], ["Al", 0.1802, 0.164, 0.9299], ["Al", 0.1565, 0.0822, 0.7728], ["O", 0.4062, 0.8625, 0.9824], ["Al", 0.8862, 0.687, 0.7923], ["N", 0.4816, 0.2169, 0.5274], ["O", 0.5436, 0.9831, 0.5692], ["Al", 0.688, 0.5413, 0.7615], ["Al", 0.2417, 0.3639, 0.7956], ["Al", 0.7676, 0.6765, 0.5401], ["Al", 0.399, 0.3446, 0.5011], ["Al", 0.4862, 0.1902, 0.8862], ["Al", 0.7123, 0.2986, 0.6036], ["Al", 0.6795, 0.1582, 0.9299], ["O", 0.8963, 0.5851, 0.6583], ["O", 0.965, 0.8394, 0.6656], ["O", 0.7365, 0.4535, 0.8802], ["O", 0.9167, 0.8022, 0.8253], ["N", 0.7377, 0.2686, 0.4837], ["O", 0.6153, 0.7011, 0.9835], ["Al", 0.315, 0.6056, 0.5189], ["Al", 0.8501, 0.9576, 0.6627], ["Al", 0.6946, 0.6944, 0.9367], ["N", 0.9112, 0.8863, 0.9781], ["Al", 0.2157, 0.6328, 0.6596], ["O", 0.3499, 0.123, 0.8747], ["Al", 0.1118, 0.3394, 0.8816], ["O", 0.05, 0.5644, 0.4632], ["Al", 0.9811, 0.3171, 0.5565], ["O", 0.9137, 0.5332, 0.8196], ["O", 0.2176, 0.9494, 0.6795], ["O", 0.1118, 0.6449, 0.7897], ["Al", 0.9768, 0.9366, 0.8401], ["N", 0.5866, 0.2022, 0.6231], ["O", 0.5438, 0.5705, 0.7405], ["N", 0.5316, 0.2274, 0.9425], ["O", 0.7674, 0.9806, 0.7054], ["N", 0.4229, 0.3977, 0.4471], ["O", 0.1497, 0.4172, 0.7521], ["O", 0.7504, 0.099, 0.7914], ["O", 0.5777, 0.7475, 0.9066], ["O", 0.9337, 0.6885, 0.5296], ["O", 0.7296, 0.3729, 0.6503], ["Al", 0.8981, 0.1581, 0.8001], ["N", 0.9792, 0.3347, 0.6827], ["Al", 0.5961, 0.2868, 0.675], ["O", 0.9825, 0.2301, 0.5077], ["O", 0.6248, 0.094, 0.8792], ["O", 0.8789, 0.2641, 0.8433], ["Al", 0.8566, 0.4436, 0.6754], ["O", 0.897, 0.6877, 0.7398], ["O", 0.1141, 0.6543, 0.6994], ["Al", 0.2496, 0.7666, 0.5957], ["O", 0.1476, 0.1399, 0.5534], ["O", 0.1822, 0.5362, 0.5374], ["Al", 0.811, 0.4113, 0.8322], ["O", 0.7185, 0.6665, 0.7941], ["O", 0.2449, 0.3096, 0.9139], ["N", 0.8141, 0.2436, 0.9267], ["O", 0.2343, 0.4803, 0.6502], ["Al", 0.3415, 0.1087, 0.8211], ["Al", 0.6212, 0.041, 0.818], ["O", 0.5486, 0.0595, 0.4622], ["O", 0.3215, 0.582, 0.7339], ["O", 0.7975, 0.795, 0.9105], ["N", 0.6528, 0.2183, 0.7219], ["O", 0.2355, 0.2095, 0.7986], ["Al", 0.0786, 0.5691, 0.9278], ["O", 0.5343, 0.61, 0.8474]]}, "structure_after_r2scan": {"lattice_angstrom": [[11.106, 0.0, 0.0], [0.0, 11.106, 0.0], [0.0, 0.0, 32.5]], "sites_fractional": [["Si", 0.0047, 0.9758, 0.437], ["Ge", 0.2776, 0.297, 0.4305], ["Si", 0.979, 0.4913, 0.4251], ["Ge", 0.2879, 0.7561, 0.4222], ["Si", 0.4713, 0.9833, 0.425], ["Ge", 0.7685, 0.2639, 0.4263], ["Si", 0.5049, 0.4886, 0.4221], ["Ge", 0.6887, 0.7069, 0.4201], ["Si", 0.12, 0.3778, 0.3863], ["Ge", 0.3666, 0.1322, 0.3869], ["Si", 0.121, 0.8647, 0.3885], ["Ge", 0.3863, 0.6119, 0.3785], ["Si", 0.6263, 0.3662, 0.3819], ["Ge", 0.8916, 0.1119, 0.3903], ["Si", 0.6103, 0.8769, 0.384], ["Ge", 0.8694, 0.6271, 0.3841], ["Si", 0.0037, 0.246, 0.3437], ["Ge", 0.2419, 0.9993, 0.3439], ["Si", 0.001, 0.7488, 0.3425], ["Ge", 0.2395, 0.4982, 0.3404], ["Si", 0.4989, 0.2432, 0.3417], ["Ge", 0.7484, 0.0011, 0.3443], ["Si", 0.5028, 0.7488, 0.3393], ["Ge", 0.7463, 0.4971, 0.3404], ["Si", 0.1223, 0.125, 0.299], ["Ge", 0.3778, 0.375, 0.299], ["Si", 0.1223, 0.625, 0.299], ["Ge", 0.3778, 0.875, 0.299], ["Si", 0.6223, 0.125, 0.299], ["Ge", 0.8778, 0.375, 0.299], ["Si", 0.6223, 0.625, 0.299], ["Ge", 0.8778, 0.875, 0.299], ["Si", 0.0027, 0.0, 0.2563], ["Ge", 0.2472, 0.25, 0.2563], ["Si", 0.0027, 0.5, 0.2563], ["Ge", 0.2472, 0.75, 0.2563], ["Si", 0.5027, 0.0, 0.2563], ["Ge", 0.7472, 0.25, 0.2563], ["Si", 0.5027, 0.5, 0.2563], ["Ge", 0.7472, 0.75, 0.2563], ["Si", 0.1223, 0.375, 0.2136], ["Ge", 0.3778, 0.125, 0.2136], ["Si", 0.1223, 0.875, 0.2136], ["Ge", 0.3778, 0.625, 0.2136], ["Si", 0.6223, 0.375, 0.2136], ["Ge", 0.8778, 0.125, 0.2136], ["Si", 0.6223, 0.875, 0.2136], ["Ge", 0.8778, 0.625, 0.2136], ["Si", 0.0027, 0.25, 0.1709], ["Ge", 0.2472, 0.0, 0.1709], ["Si", 0.0027, 0.75, 0.1709], ["Ge", 0.2472, 0.5, 0.1709], ["Si", 0.5027, 0.25, 0.1709], ["Ge", 0.7472, 0.0, 0.1709], ["Si", 0.5027, 0.75, 0.1709], ["Ge", 0.7472, 0.5, 0.1709], ["Si", 0.1223, 0.125, 0.1281], ["Ge", 0.3778, 0.375, 0.1281], ["Si", 0.1223, 0.625, 0.1281], ["Ge", 0.3778, 0.875, 0.1281], ["Si", 0.6223, 0.125, 0.1281], ["Ge", 0.8778, 0.375, 0.1281], ["Si", 0.6223, 0.625, 0.1281], ["Ge", 0.8778, 0.875, 0.1281], ["Si", 0.0038, 0.0024, 0.0829], ["Ge", 0.2503, 0.2444, 0.0848], ["Si", 0.001, 0.5062, 0.0872], ["Ge", 0.2468, 0.7478, 0.086], ["Si", 0.5031, 0.0093, 0.0856], ["Ge", 0.743, 0.248, 0.0833], ["Si", 0.5042, 0.4976, 0.0843], ["Ge", 0.7481, 0.7502, 0.0865], ["Si", 0.1127, 0.3716, 0.0477], ["Ge", 0.3853, 0.1288, 0.038], ["Si", 0.132, 0.8742, 0.0414], ["Ge", 0.3835, 0.6307, 0.0434], ["Si", 0.6165, 0.3713, 0.0377], ["Ge", 0.8736, 0.1271, 0.039], ["Si", 0.6294, 0.8858, 0.0469], ["Ge", 0.8901, 0.6398, 0.0431], ["Si", 0.9832, 0.2737, 0.0017], ["Ge", 0.2853, 0.9692, 0.9978], ["Si", 0.9984, 0.7745, 0.9971], ["Ge", 0.254, 0.485, 0.0085], ["Si", 0.4781, 0.2693, 0.9896], ["Ge", 0.7748, 0.9685, 0.9972], ["Si", 0.5025, 0.7734, 0.0069], ["Ge", 0.7727, 0.494, 0.0059], ["O", 0.0989, 0.0556, 0.4631], ["Al", 0.5657, 0.016, 0.6237], ["O", 0.2981, 0.7292, 0.6458], ["O", 0.5515, 0.9657, 0.7683], ["O", 0.0818, 0.6222, 0.8794], ["Al", 0.1413, 0.5624, 0.7461], ["N", 0.662, 0.3793, 0.7957], ["O", 0.7572, 0.4431, 0.725], ["O", 0.3853, 0.3663, 0.7812], ["O", 0.0757, 0.2092, 0.9718], ["Al", 0.9287, 0.8312, 0.9241], ["N", 0.8326, 0.2173, 0.5757], ["O", 0.8654, 0.4041, 0.4439], ["Al", 0.5988, 0.149, 0.4974], ["Al", 0.5893, 0.7277, 0.8216], ["O", 0.0872, 0.1514, 0.7277], ["O", 0.7553, 0.8206, 0.53], ["O", 0.287, 0.9623, 0.5276], ["O", 0.8859, 0.2642, 0.7663], ["Al", 0.5157, 0.2989, 0.8062], ["O", 0.4379, 0.5051, 0.9124], ["Al", 0.4031, 0.0494, 0.5478], ["O", 0.0433, 0.8719, 0.887], ["O", 0.6923, 0.9942, 0.9485], ["Al", 0.4197, 0.6701, 0.7466], ["Al", 0.1059, 0.9645, 0.555], ["O", 0.3665, 0.3742, 0.9828], ["N", 0.5731, 0.6167, 0.4398], ["O", 0.2987, 0.7344, 0.8954], ["Al", 0.4637, 0.2528, 0.5843], ["Al", 0.889, 0.1537, 0.8895], ["Al", 0.4111, 0.4355, 0.7314], ["O", 0.9381, 0.9792, 0.5527], ["Al", 0.6986, 0.9205, 0.8929], ["Al", 0.7978, 0.4078, 0.4951], ["N", 0.2796, 0.9752, 0.7861], ["Al", 0.8226, 0.3927, 0.9259], ["O", 0.4957, 0.3234, 0.8612], ["O", 0.1376, 0.8801, 0.6002], ["O", 0.7026, 0.5217, 0.511], ["N", 0.2371, 0.2739, 0.485], ["Al", 0.9334, 0.6727, 0.6911], ["O", 0.092, 0.8413, 0.5187], ["Al", 0.9206, 0.8415, 0.5171], ["Al", 0.2487, 0.8223, 0.5101], ["Al", 0.5748, 0.5073, 0.5483], ["Al", 0.2101, 0.2087, 0.5926], ["N", 0.9676, 0.0476, 0.6443], ["Al", 0.0197, 0.5575, 0.5178], ["N", 0.0393, 0.7114, 0.95], ["O", 0.203, 0.5104, 0.9538], ["O", 0.3033, 0.7236, 0.5507], ["Al", 0.0142, 0.2971, 0.7349], ["O", 0.7074, 0.0547, 0.5235], ["Al", 0.5595, 0.4621, 0.8755], ["N", 0.1485, 0.4094, 0.8406], ["O", 0.6274, 0.8749, 0.8438], ["O", 0.6255, 0.64, 0.5696], ["O", 0.4863, 0.1415, 0.8159], ["O", 0.3219, 0.3451, 0.5954], ["O", 0.8471, 0.9954, 0.8794], ["O", 0.8908, 0.3856, 0.9857], ["O", 0.4222, 0.4869, 0.5262], ["Al", 0.4069, 0.8963, 0.7671], ["O", 0.4623, 0.9425, 0.6534], ["O", 0.2721, 0.6965, 0.4759], ["O", 0.4573, 0.7524, 0.7915], ["Al", 0.1827, 0.4646, 0.5937], ["O", 0.3744, 0.8828, 0.4434], ["Al", 0.7358, 0.2998, 0.7488], ["Al", 0.3005, 0.3279, 0.6557], ["Al", 0.8721, 0.0621, 0.5981], ["O", 0.9123, 0.9008, 0.4657], ["N", 0.431, 0.3442, 0.6865], ["Al", 0.4343, 0.6641, 0.8943], ["Al", 0.6813, 0.9325, 0.5589], ["N", 0.0023, 0.0358, 0.8049], ["O", 0.2284, 0.0202, 0.9509], ["N", 0.7365, 0.9686, 0.6126], ["O", 0.1891, 0.2107, 0.6473], ["Al", 0.0442, 0.1767, 0.6722], ["O", 0.983, 0.4242, 0.9117], ["Al", 0.0562, 0.5408, 0.8327], ["Al", 0.1483, 0.7568, 0.8975], ["O", 0.1384, 0.6185, 0.607], ["O", 0.9197, 0.4361, 0.5306], ["O", 0.3467, 0.1269, 0.5898], ["Al", 0.121, 0.1696, 0.4992], ["Al", 0.0706, 0.9162, 0.6514], ["Al", 0.8268, 0.1555, 0.5204], ["O", 0.7547, 0.5358, 0.9509], ["Al", 0.3193, 0.4153, 0.9308], ["Al", 0.6652, 0.0465, 0.739], ["O", 0.3893, 0.8054, 0.7213], ["O", 0.5901, 0.3691, 0.5736], ["O", 0.0492, 0.1728, 0.8927], ["Al", 0.3408, 0.8681, 0.6738], ["O", 0.0954, 0.3342, 0.5835], ["Al", 0.1663, 0.1506, 0.9308], ["Al", 0.139, 0.0651, 0.7736], ["O", 0.402, 0.8587, 0.984], ["Al", 0.8694, 0.6685, 0.7928], ["N", 0.4685, 0.2019, 0.5267], ["O", 0.5276, 0.9671, 0.5682], ["Al", 0.6702, 0.5235, 0.7612], ["Al", 0.2229, 0.3466, 0.7966], ["Al", 0.7504, 0.6626, 0.5384], ["Al", 0.3872, 0.3311, 0.501], ["Al", 0.4706, 0.1758, 0.8862], ["Al", 0.6953, 0.2808, 0.6042], ["Al", 0.6637, 0.1461, 0.9313], ["O", 0.8773, 0.565, 0.6586], ["O", 0.9446, 0.8196, 0.6661], ["O", 0.7194, 0.4357, 0.8812], ["O", 0.895, 0.7851, 0.8258], ["N", 0.7288, 0.2555, 0.4834], ["O", 0.6129, 0.6934, 0.9879], ["Al", 0.3026, 0.5912, 0.5186], ["Al", 0.8297, 0.9384, 0.6627], ["Al", 0.6797, 0.6842, 0.9391], ["N", 0.9034, 0.8829, 0.9782], ["Al", 0.1944, 0.6112, 0.6601], ["O", 0.3334, 0.1089, 0.8757], ["Al", 0.0964, 0.3251, 0.8828], ["O", 0.038, 0.5545, 0.4645], ["Al", 0.9641, 0.3046, 0.5575], ["O", 0.8953, 0.5161, 0.8211], ["O", 0.1977, 0.9282, 0.6802], ["O", 0.0909, 0.6278, 0.7903], ["Al", 0.9585, 0.9185, 0.84], ["N", 0.5689, 0.1839, 0.6233], ["O", 0.525, 0.5512, 0.7405], ["N", 0.5164, 0.2181, 0.9428], ["O", 0.7473, 0.9603, 0.7057], ["N", 0.4112, 0.393, 0.448], ["O", 0.1306, 0.3994, 0.7531], ["O", 0.7336, 0.0798, 0.7924], ["O", 0.5559, 0.7413, 0.9136], ["O", 0.9151, 0.675, 0.5289], ["O", 0.7106, 0.3543, 0.6511], ["Al", 0.8806, 0.1407, 0.8011], ["N", 0.9594, 0.314, 0.6834], ["Al", 0.5774, 0.2671, 0.6756], ["O", 0.97, 0.2178, 0.5089], ["O", 0.6089, 0.0773, 0.8813], ["O", 0.8597, 0.2458, 0.8446], ["Al", 0.8382, 0.4237, 0.6759], ["O", 0.8794, 0.667, 0.7403], ["O", 0.0938, 0.633, 0.6999], ["Al", 0.2262, 0.7476, 0.5973], ["O", 0.1329, 0.1217, 0.5535], ["O", 0.1687, 0.5223, 0.537], ["Al", 0.7929, 0.3934, 0.833], ["O", 0.7009, 0.6493, 0.7935], ["O", 0.2294, 0.2963, 0.9152], ["N", 0.8004, 0.2292, 0.9288], ["O", 0.2189, 0.4609, 0.65], ["Al", 0.324, 0.092, 0.822], ["Al", 0.604, 0.023, 0.8185], ["O", 0.5467, 0.0517, 0.4598], ["O", 0.3025, 0.5638, 0.7349], ["O", 0.7801, 0.784, 0.9127], ["N", 0.6364, 0.1996, 0.7225], ["O", 0.2163, 0.1924, 0.8002], ["Al", 0.0618, 0.5572, 0.9285], ["O", 0.5266, 0.6038, 0.8512]]}, "definitions": "The barrier for holes is the channel's valence edge less the insulator's, and that for electrons is the insulator's conduction edge less the channel's. By our own rule, the glass's valence edge passes over one filled level for every 20 anions, which in oxides usually puts it 0.2 to 0.7 eV under the highest, and with nitrogen can put it further. Its conduction edge passes over up to as many empty levels that are spread over fewer than ten atoms.", "run_times": ["r²SCAN and HSE06 on the channel's crystal in our DFT code (8 atoms): 40 s on 16 vCPUs (AMD EPYC).", "melt, quench and vibrations of the glass with PET-MAD, 6 runs (130 atoms): 1,934 to 3,005 s each on 4 vCPUs (AMD EPYC).", "r²SCAN relaxation of the glass in our DFT code, 6 runs (130 atoms): 76 to 394 s each on 16 vCPUs (AMD EPYC, Intel Xeon).", "levels of the glass in our DFT code, once with HSE06 and twice with dielectric-dependent PBE0, 6 runs (130 atoms): 138 to 437 s each on 16 vCPUs (AMD EPYC, Intel Xeon).", "melt and quench of the insulator on the channel with PET-MAD, 10 runs (254 atoms): 890 to 4,679 s each on 16 vCPUs (AMD EPYC, Intel Xeon).", "r²SCAN relaxation of the stack in our DFT code, 10 runs (254 atoms): 188 to 488 s each on 16 vCPUs (Intel Xeon)."]}